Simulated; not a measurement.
{"film": "amorphous In–Ga–Zn oxide (In:Ga:Zn = 1:4:1)", "defect": "one H in an oxygen vacancy", "method": "Plane-wave PAW DFT in VASP 6.6.1, with the potentials In_d, Ga_d_GW, Zn, O and H, at 450 eV, in a periodic amorphous cell of about 72 metal atoms, made self-consistent at the one k-point (¼, ¼, ¼). Each run begins with a rough one in PBEsol, which in a charged cell gives a BRMIX warning, as it starts from neutral atoms. Every run is a single point at a structure that r²SCAN relaxed in our DFT code, in a cell that a learned potential had quenched. A defect's structure is a minimum from a search about one site. It needn't be the lowest there, nor its charge the stable one. The cell has one defect for about 100 O, and a uniform background cancels any charge. Its O are matched to the perfect film's by the least movement, which also names any vacant site, and a distance from the defect is from the nearest of that site and its H. r²SCAN and LAK are meta-GGAs, and HSE06 is a screened hybrid. A shift is a core electron's binding energy, as XPS sees it, less its element's mean in the perfect cell. An initial-state shift has no hole, and is that of the depth of r²SCAN's 1s level, for the metals too. A shift with the hole comes from the cost in total energy of taking an electron from one atom's O 1s, In 3d, Ga 2p or Zn 2p shell and out of the cell, while the valence electrons relax, without spin, and the atoms and the other core electrons are held. That cost less the 1s level's depth is set against its mean over eight O, or two atoms of that metal, drawn at random from the perfect cell, and the difference is added to the initial-state shift. A defect's cell is aligned with the perfect one on the levels of the half of the atoms that lie furthest from the defect. The atoms described are any hydroxyl's O, the nearest metal to any H on metal and, where electrons are trapped, the nearby metal or pair of metals whose spheres gain most s electrons in r²SCAN. Beside an H, those must also match the metals that hold the electrons in our DFT code. If that leaves no O or no metal, the most changed one is added, which is that within 4 Å whose 1s level the defect moves most, up or down. In, Ga and Zn count as bonded to O within 2.65, 2.35 and 2.5 Å, and to H within 2.45, 2.2 and 2.25, and H to O within 1.3.", "film's_making": "The film is modelled by 8 cubic, periodic and stoichiometric cells of 174 atoms, with no surface and no hydrogen of their own. A learned potential cooled each from a melt, at 10 K/ps from 1,900 to 700 K, at no pressure. r²SCAN relaxed the cells to zero pressure, though a cube keeps a shear stress of about 1 GPa, and aged them: it put a vacancy (neutral, and +2) or a proton at each O, or a hydride beside each metal atom, relaxed, undid that and relaxed again, and kept any form that was over 0.04 eV lower with no O–O or metal–metal bond. A wider search can still find lower ones. A sputtered or ALD film isn't made so, and its structure may differ.", "known_errors": "An initial-state shift can have the wrong sign beside a defect: in our first 450 or so defects, r²SCAN's hole added 0.4 to 1.0 eV at a hydroxyl, and took 0.3 to 1.0 eV from a metal with trapped electrons, 0.2 ± 0.1 from a hydride's metal and 0.1 ± 0.2 from an O beside a vacancy. Beside a charged defect that was alone, with no free carriers, the shifts would be roughly 0.2 eV higher for each positive charge and lower for each negative one, which can be 100% of them, and that isn't added. The few drawn atoms leave the zero of the shifts with a hole unsure by about 0.04 eV, or 8% of a shift of 0.5 eV. In five defects' cells, a cutoff of 600 eV or four k-points moved r²SCAN's shifts by at most 0.01 eV, or 2% of their mean size. Between gases, such shifts were within about 5% of those of PySCF with all electrons, though each metal had only two or three gases. No larger cell was tried, and no second code has repeated a film.", "lab_check": "Against hydroxyls' measured O 1s shifts in eight crystalline hydroxides and oxyhydroxides, r²SCAN's were 14% (0.16 eV) off on average, mostly too small, which passes our bar of 25%. LAK's and HSE06's were 12% off. In amorphous InGaZnO₄, ZnGa₂O₄ and ZnAl₂O₄, seven separations of O 1s from a metal's line, less the same in that metal's own oxide, were 92% (0.23 eV) off in r²SCAN, which misses that bar, though the sources themselves scatter by 0.1 to 0.3 eV. The shifts of metal–metal bonds in GaSe and InSe had the right sign and were 33% too small, but are too few for a test. No shift at a vacancy or a hydride was checked.", "series": "XPS shifts: single H atoms in oxygen vacancies in amorphous In–Ga–Zn oxide (In:Ga:Zn = 1:4:1)", "cell": {"name": "cell 1, site 78", "atoms_with_no_defect": "In12 Ga48 Zn12 O102", "side_Å": 12.91, "film's_density_g/cm³": 5.53}, "charge": "−1", "hydrogen_is": "H on metal", "metals_about_the_vacant_site_in_the_perfect_film": "InGa2", "atoms_within_4_Å_of_the_defect_or_described_below,_by_their_numbers_in_this_cell,_xyz_in_Å": "the vacant site: -1.21 -1.23 -1.05; H 173: 0.00 0.00 0.00; Ga 39: -0.07 -2.23 -0.79; Ga 17: -1.27 0.85 -0.18; In 11: -2.58 -1.77 -1.59; O 99: 1.70 -1.48 -0.46; O 130: -3.02 0.26 -0.08; O 155: 0.77 -0.79 2.39; O 85: -1.42 1.70 1.46; O 83: -1.03 1.76 -1.76; O 72: -0.59 -3.16 0.86; Ga 47: 2.25 -0.96 1.32; Zn 70: -0.35 0.66 2.82; O 138: -3.57 -2.42 0.27; O 101: 0.26 -3.53 -2.22; Ga 28: 0.68 1.80 -2.41; O 142: -3.96 -0.57 -2.63; O 143: 1.36 0.13 -2.95; O 165: -2.99 -3.65 -2.54; Ga 21: -2.39 -3.08 1.48; O 104: 2.08 2.28 -1.33; Ga 30: 2.57 -0.94 -2.08; O 89: -1.69 -1.75 -4.41; O 164: 3.19 0.74 1.16; Zn 65: -0.24 -2.96 -4.02; Ga 40: 2.54 2.57 0.58; Zn 63: -3.18 0.80 2.00; Zn 71: 0.07 -2.53 2.89; O 146: 0.96 3.70 0.43", "about_this_form": ["Its H is bonded as at charge +1, and metals nearby trap the two further electrons. Except in Ga-rich films with no In, such forms nearly always lie over their site's form at +1 in HSE06, even with the Fermi level at the conduction edge."], "atoms": [{"line": "O 1s of atom 101", "is": "the most changed O within 4 Å", "neighbours_(and_how_many_O_each_metal_has)": "Ga at 1.83 Å (4 O), Zn at 1.95 Å (4 O), Ga at 1.96 Å (3 O)", "from_the_defect_Å": 2.96, "in_the_perfect_film": "Ga at 1.84 Å (4 O), Ga at 1.89 Å (4 O), Zn at 1.96 Å (4 O)", "moved_from_there_Å": 0.07, "initial-state_shift_in_r²SCAN_eV": 0.41, "of_which_the_change_from_the_perfect_film_eV": -0.34, "shift_with_the_hole_eV": {"r²SCAN": 0.26, "LAK": 0.27, "HSE06": 0.26}}, {"line": "Ga 2p of atom 17", "is": "the nearest metal to an H on metal", "neighbours": "O at 1.84, 1.85 and 1.85 Å; H at 1.54 Å; nearest metal Zn at 2.90 Å", "from_the_defect_Å": 1.54, "in_the_perfect_film": "O at 1.82, 1.84, 1.84 and 1.85 Å; nearest metal Zn at 2.92 Å", "moved_from_there_Å": 0.52, "initial-state_shift_in_r²SCAN_eV": -0.15, "of_which_the_change_from_the_perfect_film_eV": -0.16, "shift_with_the_hole_eV": {"r²SCAN": -0.35, "LAK": -0.38, "HSE06": -0.37}}, {"line": "In 3d of atom 11", "is": "a metal with a share of the trapped electrons", "neighbours": "O at 2.10, 2.14, 2.21 and 2.57 Å; nearest metal Ga at 2.67 Å", "from_the_defect_Å": 1.56, "in_the_perfect_film": "O at 2.05, 2.06, 2.07, 2.21 and 2.46 Å; nearest metal Ga at 3.18 Å", "moved_from_there_Å": 0.7, "s_electrons_gained_in_r²SCAN": 0.13, "initial-state_shift_in_r²SCAN_eV": 0.14, "of_which_the_change_from_the_perfect_film_eV": -0.06, "shift_with_the_hole_eV": {"r²SCAN": -0.35, "LAK": -0.32, "HSE06": -0.4}}, {"line": "Ga 2p of atom 39", "is": "a metal with a share of the trapped electrons", "neighbours": "O at 1.96, 1.96 and 1.96 Å; nearest metal In at 2.67 Å", "from_the_defect_Å": 1.53, "in_the_perfect_film": "O at 1.84, 1.89, 1.89 and 1.89 Å; nearest metal Ga at 3.01 Å", "moved_from_there_Å": 0.32, "s_electrons_gained_in_r²SCAN": 0.12, "initial-state_shift_in_r²SCAN_eV": 0.7, "of_which_the_change_from_the_perfect_film_eV": -0.01, "shift_with_the_hole_eV": {"r²SCAN": 0.17, "LAK": 0.18, "HSE06": 0.2}}], "other_atoms_within_4_Å": {"columns": "the atom (and its neighbours), its distance from the defect in Å, its initial-state shift in r²SCAN, and the change in that from the perfect film, in eV", "rows": ["O 99 (Ga3) 2.30 0.66 -0.29", "O 130 (In2GaZn, was InGaZn) 2.54 -0.12 0.04", "O 155 (GaZn2) 2.63 -0.20 -0.06", "O 85 (InGaZn2) 2.65 -0.20 -0.28", "O 83 (InGa2) 2.69 0.17 -0.08", "O 72 (Ga3Zn) 2.77 0.42 -0.16", "Ga 47 (4 O) 2.77 0.23 -0.02", "Zn 70 (4 O) 2.91 -0.18 0.06", "O 138 (InGa2) 2.95 -0.09 -0.32", "Ga 28 (4 O) 3.08 0.05 0.03", "O 142 (In2Ga) 3.24 -0.04 -0.16", "O 143 (Ga3) 3.25 -0.28 0.03", "O 165 (In2Ga) 3.35 -0.25 -0.33", "Ga 21 (4 O) 3.35 0.19 -0.11", "O 104 (Ga3) 3.36 0.03 0.03", "Ga 30 (4 O) 3.44 0.14 -0.02", "O 89 (InGaZn) 3.44 -0.26 0.05", "O 164 (Ga3Zn) 3.48 1.20 -0.12", "Zn 65 (4 O) 3.57 0.37 -0.09", "Ga 40 (5 O) 3.65 0.60 0.02", "Zn 63 (5 O) 3.84 -0.21 0.01", "Zn 71 (4 O) 3.84 0.08 -0.07", "O 146 (InGa2) 3.85 0.24 0.08"]}, "initial-state_shifts_in_r²SCAN_of_the_cell's_101_O": {"mean_change_from_the_perfect_film_of_the_15_within_4_Å_eV": -0.13, "greatest_eV": {"here": 1.2, "at_the_same_sites_in_the_perfect_film": 1.32}, "number_over_+0.8_eV": {"here": 1, "at_the_same_sites_in_the_perfect_film": 2}}, "rough_addition_to_the_shifts_beside_the_defect_if_it_were_alone,_with_no_background_or_free_carriers,_as_a_point_charge_in_the_film's_calculated_static_permittivity_eV": -0.22, "mean_seconds_for_one_hole_on_16_vCPUs,_with_the_last_two_starting_from_r²SCAN's_orbitals": {"the start in PBEsol": 283, "r²SCAN": 438, "LAK": 443, "HSE06": 2840}, "run_times": ["r²SCAN ground state, with core levels and field gradients, in VASP, 2 runs (174 atoms): 453 to 895 s each on 16 vCPUs (AMD EPYC).", "single points with a core hole in r²SCAN, then LAK, then HSE06, in VASP, 4 runs (174 atoms): 3,537 to 4,634 s each on 16 vCPUs (AMD EPYC, Intel Xeon).", "LAK ground state, with core levels and field gradients, in VASP (174 atoms): 841 s on 16 vCPUs (AMD EPYC).", "HSE06 ground state, with core levels and field gradients, in VASP (174 atoms): 3,329 s on 16 vCPUs (AMD EPYC)."]}